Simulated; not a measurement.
{"formula": "SnSi(PO4)2", "space_group": "C2/m", "property": "Mössbauer parameters", "of": {"nucleus": "119Sn"}, "method": {"name": "r²SCAN", "program": "dft", "known_error": "In our tests its isomer shifts missed 27 measured ones by 0.12 mm/s on average, and its splittings were typically a quarter off, and too large for tin(II)."}, "notes": ["The parameters are for atoms at rest. Velocities are for the γ ray of 23.87 keV. The splitting has the sign of eQVzz, for the excited level's tabulated quadrupole moment Q of −132 mb (Stone, IAEA, INDC(NDS)-0833, 2021).", "The isomer shift is against CaSnO₃ or SnO₂, from the density at the nucleus by a straight line that is fitted to the measured shifts of 27 sites. How well it ranks similar crystals hasn't been tested.", "Spin–orbit coupling is left out, which can move the gradients at and beside Sn. In our tests it moved some heavy elements' by next to nothing, and Bi's in Bi₂Se₃ by over half.", "The remaining notes are on the crystal's structure and ground state.", "The gap in r²SCAN is typically 20 to 30% too narrow, by our tests."], "structure": {"cell": {"a": 7.768, "b": 4.988, "c": 7.259, "beta": 93.33}, "sites": [["Sn", "2a", 0, 0, 0], ["Si", "2c", 0, 0, 0.5], ["P", "4i", 0.3625, 0, 0.7018], ["O", "4i", 0.2191, 0, 0.5504], ["O", "4i", 0.3076, 0, 0.8981], ["O", "8j", 0.0237, 0.2477, 0.3245]], "relaxed_in": "r²SCAN", "starting_structure": "a calculated one from the Alexandria database"}, "values": {"sites": {"Sn": {"isomer_shift_mm_per_s": 4.68, "quadrupole_splitting_mm_per_s": 0.62, "Vzz_1e21_V_per_m2": -7.36, "asymmetry": 0.28, "Vzz_axis": "at 27° to its shortest bond (to O)"}}}, "ground_state": {"method": "r²SCAN", "program": "dft", "energy_above_hull_meV_per_atom": 48, "magnetic_order": "none"}, "notes_on_the_results": {"notes": ["By Löwdin's projections, Sn's valence shell holds 1.96 s and 0.90 p electrons, of which the p orbital along the axis of Vzz holds 0.35 electrons, and the two across it 0.27 each on average. These counts move charge from anions to cations, so they compare only between sites with like neighbours, and to about 0.03 electron. In our tests an imbalance of under 0.2 electron followed the gradient poorly. In a few test crystals an s electron was worth about +3.6 mm/s of shift, and a p electron −0.4."]}, "run_times": {"this_property": ["r²SCAN single point with electric field gradients (12 atoms, 288 k-points): 13 s on 4 vCPUs (AMD EPYC).", "r²SCAN single point (12 atoms, 288 k-points): 22 s on 4 vCPUs (AMD EPYC).", "Together these used 2.3 vCPU-minutes."]}}